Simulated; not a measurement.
{"formula": "KLa5S8", "space_group": "I-4", "property": "relaxed structure and formation energy", "method": {"name": "r²SCAN", "program": "dft", "known_error": "On compounds other than oxides and halides in our tests, it missed measured formation enthalpies by 0.06 eV per atom and volumes by 1.6% on average. Its competing phases and elements may have used any of our builds. Put on one zero, their energies agreed within 0.13 meV per atom in nine of ten, but about one magnetic run in fifty ended in another state."}, "notes": ["A learned potential took the relaxation's first steps, and DFT finished it. No distortion of lower symmetry was looked for, except any that an order of spins or orbitals brings, so the crystal may be unstable against one.", "The hull is built from a list of measured and predicted phases of these elements, in the same method. Most of those were relaxed by a learned potential and then loosely by DFT, which in a few left the potential's cell as it was.", "A label such as La1 counts that element's sites, in the structure's order.", "The formation energy is relative to bcc K, double hcp La and orthorhombic S₈.", "Our list of phases has no other structure of this formula, so none was compared.", "The gap in r²SCAN is typically 20 to 30% too narrow, by our tests."], "structure": {"cell": {"a": 8.855, "c": 8.752}, "sites": [["K", "2a", 0, 0, 0], ["La", "2c", 0, 0.5, 0.25], ["La", "8g", 0.1322, 0.2527, 0.6288], ["S", "8g", 0.0737, 0.1829, 0.3119], ["S", "8g", 0.0773, 0.3342, 0.9477]], "relaxed_in": "r²SCAN", "before_relaxation": {"source": "a guess, made by putting other elements into another crystal's structure, and relaxing or resizing it with learned potentials", "space_group": "I-4", "cell": {"a": 8.851, "c": 8.775}, "sites": [["K", "2a", 0, 0, 0], ["La", "2c", 0, 0.5, 0.25], ["La", "8g", 0.1326, 0.2534, 0.6282], ["S", "8g", 0.0705, 0.1849, 0.313], ["S", "8g", 0.0776, 0.3322, 0.9448]]}}, "values": {"formation_energy_eV_per_atom": -2.422, "energy_above_hull_meV_per_atom": 4, "cohesive_energy_eV_per_atom": 5.58, "band_gap_eV": 2.37, "gap_is_direct": true, "least_direct_gap_eV": 2.37, "density_g_per_cm3": 4.79, "volume_Å3_per_atom": 24.51, "magnetic_order": "none", "dimensions_of_bonding": 3, "is_polar": false, "nearest_neighbours_Å": {"La–S": 2.89, "K–S": 3.07}, "neighbours": {"K": "8 S (4 at 3.07 and 4 at 3.24 Å)", "La1": "8 S (4 at 2.93 and 4 at 3.10 Å)", "La2": "8 S at 2.89 to 3.25 Å", "S1": "5 La at 2.89 to 3.25 Å and 1 K at 3.24 Å", "S2": "5 La at 2.92 to 3.12 Å and 1 K at 3.07 Å"}, "lowest_mixture_of_other_formulas": [{"formula": "La2S3", "space_group": "Pnma", "share_of_atoms": 0.714, "formation_energy_eV_per_atom": -2.517, "structure_is_from": "the Materials Project"}, {"formula": "KLaS2", "space_group": "R-3m", "share_of_atoms": 0.286, "formation_energy_eV_per_atom": -2.201, "structure_is_from": "the Materials Project"}], "energy_above_that_mixture_meV_per_atom": 4}, "notes_on_the_results": {"notes": ["Through its 8 S, La1 shares faces with 8 La, and corners with 8 La. Through its 8 S, La2 shares faces with 6 La, edges with 4 La, and corners with 6 La. That count leaves out K.", "The relaxed crystal is itself among the listed phases, one built by analogy with a form of KLa₅Se₈.", "No moments survive from a start with parallel spins.", "The band gap is direct, at Γ."]}, "run_times": {"relaxation_and_ground_state": ["The learned potential PET-MAD, first guess at the structure, which DFT may not use (14 atoms): 11 s on 4 vCPUs (Intel Xeon).", "r²SCAN single point, 2 runs (14 atoms): 18 s (3×3×3 k-mesh, spin-polarised) and 32 s (108 k-points) on 4 vCPUs (Intel Xeon).", "r²SCAN relaxation (14 atoms, 3×3×3 k-mesh, 5 steps): 16 s on 4 vCPUs (Intel Xeon).", "r²SCAN single point with band energies (14 atoms, 3×3×3 k-mesh, bands at 44 k-points): 14 s on 16 vCPUs (Intel Xeon).", "r²SCAN single point with band energies (14 atoms, 3×3×3 k-mesh, bands at 3 k-points): 19 s on 4 vCPUs (Intel Xeon).", "Together these used 10 vCPU-minutes."]}}